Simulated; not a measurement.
{"formula": "CuBr", "space_group": "F-43m", "property": "the elastic constants, and the bulk, shear and Young's moduli, in a hybrid", "method": {"name": "small strains in a hybrid, starting from the crystal as relaxed in HSEsol", "program": "dft", "run_in": "HSEsol", "as_run": ["The DFT code strained the relaxed crystal in HSEsol. Its stresses are corrected for a coarse k-mesh by runs of r²SCAN."], "in_general": "The crystal is strained slightly along each independent direction, in the hybrid that relaxed it and its own magnetic order. Each cell's atoms are relaxed on a coarse k-mesh, and r²SCAN's change of stress on a fine one corrects for that, except in a magnetic or correlated insulator, or where a strain nearly closes r²SCAN's gap. The moduli are Hill's means at 0 K. The DFT code relaxes the crystal and each strained cell's atoms, and gives the stresses. Our own scripts combine them and fit the constants."}, "notes": ["The DFT code strained the relaxed crystal in HSEsol. Its stresses are corrected for a coarse k-mesh by runs of r²SCAN."], "values": {"bulk_modulus_in_GPa": 50, "shear_modulus_in_GPa": 13, "Young's_modulus_in_GPa": 35}, "structure": {"cell": {"a": 5.629}, "sites": [["Cu", "4a", 0, 0, 0], ["Br", "4c", 0.25, 0.25, 0.25]], "relaxed_in": "HSEsol", "starting_structure": "a measured one from the Crystallography Open Database"}, "notes_on_the_results": {"notes": ["Elastic constants in GPa (atoms relaxed under strains of about 1%): C₁₁ = 59.0, C₁₂ = 45.0, C₄₄ = 18.7.", "A polycrystal, by Hill's mean: bulk modulus 49.6 GPa, shear modulus 12.6 GPa, Young's modulus 35.0 GPa, Poisson's ratio 0.38.", "Held at the hybrid's lattice and not its own, and with its atoms relaxed, r²SCAN gives a bulk modulus of 53.3 GPa and a shear modulus of 11.0 GPa."]}, "run_times": {"this_calculation": ["r²SCAN relaxation in a fixed cell for the elastic constants, 3 runs (2 atoms, 11×11×11 k-mesh): from 9 s (1 step) to 48 s (3 steps) on 4 vCPUs (Intel Xeon), summing to 1.7 min.", "HSEsol relaxation in a fixed cell for the elastic constants, 2 runs (2 atoms, 6×6×6 k-mesh, 3 steps): 20 to 31 s each on 16 vCPUs (AMD EPYC).", "r²SCAN single point for the elastic constants, 4 runs (2 atoms): from 2 s to 5 s (both of those: 6×6×6 k-mesh) on 4 vCPUs, summing to 15 s.", "Together these used 21 vCPU-minutes."]}}